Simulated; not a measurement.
{"formula": "C9H11N3O2S", "space_group": "Cc", "property": "refractive index and optical absorption", "method": {"name": "r²SCAN+rVV10 by independent particles, moved to HSE06's gap, without excitons, local fields, phonons or spin–orbit coupling", "program": "dft", "known_error": "In our tests on three crystals of molecules or rare-gas atoms the refractive index was 6 to 9% too high, partly because their relaxed cells are denser than the measured ones."}, "notes": ["Local fields, which are strong in a molecule or a molecular ion, would lower the index most along its bonds, and can halve the birefringence, though they hardly changed a carbonate's.", "The onsets rest on HSE06's gap, which is too narrow in such crystals, and leave out excitons, which lower a real edge and so take back much of that error, or reverse it. In our two tests, that gap lay 0.3 and 0.4 eV above the measured edge of absorption.", "Coordinates of k are in the reciprocal axes of the conventional cell.", "The remaining notes are on the crystal's structure and ground state.", "In a crystal of molecules, the gap in r²SCAN+rVV10 was typically 35 to 45% narrower than by G₀W₀ in our tests."], "structure": {"cell": {"a": 17.499, "b": 4.653, "c": 12.188, "beta": 106.96}, "sites": [["C", "4a", 0, 0.0094, 0], ["C", "4a", 0.0726, 0.2858, 0.3969], ["C", "4a", 0.2079, 0.4134, 0.246], ["C", "4a", 0.2365, 0.3608, 0.1521], ["C", "4a", 0.2439, 0.38, 0.8248], ["C", "4a", 0.3003, 0.4821, 0.637], ["C", "4a", 0.3091, 0.2187, 0.8132], ["C", "4a", 0.3355, 0.2709, 0.716], ["C", "4a", 0.348, 0.02, 0.9016], ["H", "4a", 0.056, 0.3641, 0.3089], ["H", "4a", 0.0701, 0.4597, 0.4555], ["H", "4a", 0.1339, 0.2042, 0.4199], ["H", "4a", 0.1575, 0.2898, 0.2539], ["H", "4a", 0.1611, 0.056, 0.0976], ["H", "4a", 0.2217, 0.3367, 0.8976], ["H", "4a", 0.3226, 0.4773, 0.0644], ["H", "4a", 0.3268, -0.0122, 0.4775], ["H", "4a", 0.4151, -0.0204, 0.7617], ["H", "4a", 0.435, 0.2236, 0.5697], ["H", "4a", 0.4876, 0.4601, 0.3298], ["O", "4a", 0.2031, 0.1576, 0.0738], ["O", "4a", 0.396, 0.1164, 0.6974], ["N", "4a", 0.0166, 0.0624, 0.4036], ["N", "4a", 0.4077, 0.139, 0.3961], ["N", "4a", 0.4432, 0.2904, 0.4941], ["S", "4a", 0.047, 0.1398, 0.6293]], "relaxed_in": "r²SCAN+rVV10", "starting_structure": "a measured one from the Crystallography Open Database"}, "values": {"refractive_index_at_long_wavelengths": 1.94, "electronic_permittivity": 3.77, "refractive_index_at_589_nm": 2.07, "refractive_index_at_589_nm_by_polarisation": {"at 35° from a": 1.92, "along b": 2.13, "at 52° from c": 2.16}, "birefringence_at_long_wavelengths": 0.133, "birefringence_at_589_nm": 0.243, "abbe_number": 7.7, "onset_of_direct_absorption_at_1_per_μm_eV": 3.33, "onset_above_band_gap_eV": 0.0, "onset_of_direct_absorption_at_10_per_μm_eV": 3.34, "direct_absorption_at_589_nm_per_μm": 0, "efficiency_of_an_ideal_solar_cell_0.5_μm_thick_by_direct_absorption_percent": 2.1}, "ground_state": {"method": "r²SCAN+rVV10", "program": "dft", "energy_above_hull_meV_per_atom": 220, "magnetic_order": "none"}, "notes_on_the_results": {"notes": ["Every transition is moved up by 0.72 eV, which makes the least direct gap 3.33 eV, as in HSE06. That is also its band gap.", "The transition across r²SCAN+rVV10's least direct gap, at a point near k = (0.03, 0.49, 0), is weak: its Kane energy 2|p|²/m is 0.89 eV, as a mean over polarisations. The first transition at that point whose mean Kane energy is 1 eV or more lies 0.10 eV higher. But absorption is strong just above that gap, so the transition across the least direct gap doesn't describe the edge.", "Some polarisation reaches 1 per μm at 3.33 eV, and at 3.87 eV all of them do, a spread of 0.53 eV. The first polarisation lies at 53° from a and the last at 36° from a, 89° apart.", "Up to 10 eV, the mean ε₂, smoothed by 0.1 eV, has peaks of 8.5 at 3.5 eV, 2.0 at 4.8 eV, 3.4 at 5.9 eV and 1.9 at 6.9 eV."]}, "run_times": {"this_property": ["HSE06 single point with band energies (52 atoms, 25 k-points, bands at 8 k-points): 64 s on 16 vCPUs (AMD EPYC).", "r²SCAN+rVV10 single point with independent-particle optics (52 atoms, 36 k-points, 200 bands, k·p interpolation between the k-points): 37 s on 16 vCPUs (AMD EPYC).", "r²SCAN+rVV10 single point with independent-particle optics (52 atoms, 36 k-points, 1 k-point for the optics, 72 empty bands): 36 s on 16 vCPUs (Intel Xeon).", "Together these used 37 vCPU-minutes."]}}